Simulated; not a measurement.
{"formula": "La10Si8O3", "space_group": "P6/mmm", "property": "core-level shift in X-ray photoemission", "of": {"line": "Si 2p", "reference": "silicon, in space group 227"}, "method": {"name": "r²SCAN without spin–orbit coupling, with a core electron lifted to the Fermi level on one atom in a supercell of 42 atoms, and the valence electrons relaxed (ΔSCF). Our own script subtracts the reference crystal's result", "program": "VASP 6.6.1, with our DFT code and pydefect 0.10.1 for a charged supercell's images", "known_error": "In our tests on 43 lines of metals it missed the measured shifts by 0.3 eV on average, and Pd's and Pt's in intermetallics were about 0.6 too high."}, "notes": ["The reference is counted from its valence band's top, so the shift is higher than it would be from its Fermi level, by up to its gap. The reference's hole is corrected for its periodic images, and that is subtracted with it.", "The sites of Si are numbered as the structure lists them, and a value without a site is the mean over its atoms.", "A positive shift is a higher binding energy than the reference's. The initial-state part is from the level's depth in the ground state, and the screening part is positive where the hole is screened less well than in the reference. Satellites, vibrations and surfaces are left out.", "The level's depth is from the crystal's own cell, and the screening part from two runs of the supercell with the same settings, with the hole and without. There the hole's atom is a species of its own, and the others may have softer PAW files.", "The reference was calculated at its measured structure."], "structure": {"cell": {"a": 10.982, "c": 4.679}, "sites": [["La", "1a", 0, 0, 0], ["La", "3g", 0.5, 0, 0.5], ["La", "6l", 0.2097, 0.4194, 0], ["Si", "2d", "1/3", "2/3", 0.5], ["Si", "6k", 0.2172, 0, 0.5], ["O", "3f", 0.5, 0, 0]], "relaxed_in": "r²SCAN", "starting_structure": "a measured one from the Crystallography Open Database"}, "values": {"binding_energy_from_the_fermi_level_eV": 98.33, "binding_energy_shift_eV": -0.46, "initial_state_part_eV": -0.05, "screening_part_eV": -0.42, "binding_energy_from_the_fermi_level_by_site_eV": {"Si1": 97.67, "Si2": 98.54}, "binding_energy_shift_by_site_eV": {"Si1": -1.12, "Si2": -0.25}, "initial_state_part_by_site_eV": {"Si1": -0.59, "Si2": 0.13}, "screening_part_by_site_eV": {"Si1": -0.52, "Si2": -0.38}, "counted_from": "the Fermi level", "reference_counted_from": "the valence band's top"}, "ground_state": {"method": "r²SCAN", "program": "our DFT code", "energy_above_hull_meV_per_atom": 8, "magnetic_order": "none"}, "run_times": {"this_property": ["Our DFT code, r²SCAN DFPT permittivity and Born charges with their ground state (2 atoms, 9×9×9 k-mesh, further k-points of its own for the field's response): 3 s on 4 vCPUs (AMD EPYC).", "pydefect, image-charge correction: 2 s on 4 vCPUs (AMD EPYC).", "Its runs, timed or not, include those on its reference."]}}